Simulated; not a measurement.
{"formula": "Y8Sc", "space_group": "I4/mmm", "property": "relaxed structure and formation energy", "method": {"name": "r²SCAN", "program": "dft", "known_error": "On alloys and other crystals with few anions or none in our tests, it missed measured formation enthalpies by 0.05 eV per atom and volumes by 1.5% on average. Its competing phases and elements may have used any of our builds. Put on one zero, their energies agreed within 0.13 meV per atom in nine of ten, but about one magnetic run in fifty ended in another state."}, "notes": ["A learned potential took the relaxation's first steps, and DFT finished it. No distortion of lower symmetry was looked for, except any that an order of spins or orbitals brings, so the crystal may be unstable against one.", "The hull is built from a list of measured and predicted phases of these elements, in the same method. Most of those were relaxed by a learned potential and then loosely by DFT, which in a few left the potential's cell as it was.", "In our tests the cohesive energies of 22 transition metals missed by 0.4 eV per atom on average, and a compound carries its elements' errors in proportion.", "The states at the Fermi level are averaged over about 0.1 eV.", "A label such as Y1 counts that element's sites, in the structure's order.", "The formation energy is relative to hcp Y (ferromagnetic in r²SCAN, unlike the real metal; the moments lower that metal by about 40 meV per Y atom) and hcp Sc (ferromagnetic in r²SCAN, unlike the real metal; the moments lower that metal by about 40 meV per Sc atom).", "Our list of phases has no other structure of this formula, so none was compared."], "caution": "Some of these results are doubtful; see the notes after them.", "structure": {"cell": {"a": 10.783, "c": 5.071}, "sites": [["Y", "8h", 0.3381, 0.3381, 0], ["Y", "8i", 0.3329, 0, 0], ["Sc", "2a", 0, 0, 0]], "relaxed_in": "r²SCAN", "before_relaxation": {"source": "a calculated one from the Alexandria database", "space_group": "I4/mmm", "cell": {"a": 10.626, "c": 4.996}, "sites": [["Y", "8h", 0.3358, 0.3358, 0], ["Y", "8i", 0.3308, 0, 0], ["Sc", "2a", 0, 0, 0]]}}, "values": {"formation_energy_eV_per_atom": 0.076, "energy_above_hull_meV_per_atom": 76, "cohesive_energy_eV_per_atom": 4.03, "band_gap_eV": 0.0, "states_at_fermi_level_per_eV_per_atom": 1.06, "unenhanced_sommerfeld_coefficient_mJ_per_K2_per_mol_of_atoms": 2.49, "density_g_per_cm3": 4.26, "volume_Å3_per_atom": 32.76, "magnetic_order": "antiferromagnetic", "kind_of_order_is_decided_in_this_method": true, "net_moment_μB_per_formula_unit": 0.0, "dimensions_of_bonding": 3, "is_polar": false, "nearest_neighbours_Å": {"Y–Y": 3.49, "Y–Sc": 3.54}, "neighbours": {"Y1": "10 Y at 3.49 to 3.69 Å and 2 Sc at 3.54 Å [cuboctahedron]", "Y2": "11 Y (4 at 3.59, 5 at 3.60 and 2 at 3.65 Å) and 1 Sc at 3.59 Å [cuboctahedron]", "Sc": "12 Y (8 at 3.54 and 4 at 3.59 Å) [cuboctahedron]"}, "lowest_mixture_of_other_formulas": [{"formula": "Y", "share_of_atoms": 0.889}, {"formula": "Sc", "share_of_atoms": 0.111}], "energy_above_that_mixture_meV_per_atom": 76}, "notes_on_the_results": {"notes": ["The relaxed crystal is itself among the listed phases, one from Alexandria.", "DFT often gives a metal weak moments that the real one lacks, so this one's may not be real.", "In its magnetic order, a distortion shifts atoms by up to 0.03 Å, which is averaged out in the structure that is given."]}, "run_times": {"relaxation_and_ground_state": ["The learned potential PET-MAD, first guess at the structure, which DFT may not use (9 atoms): 14 s on 4 vCPUs (AMD EPYC).", "r²SCAN single point, 9 runs (9 atoms): from 11 s (160 k-points, light settings) to 1.9 min (160 k-points, spin-polarised, light settings) on 4 vCPUs (AMD EPYC), summing to 6.7 min.", "r²SCAN single point, 9 runs (spin-polarised): from 16 s (9 atoms, 320 k-points) to 1.9 min (18 atoms, 96 k-points, light settings) on 16 vCPUs (AMD EPYC), summing to 8.1 min.", "r²SCAN relaxation, 2 runs (spin-polarised): 27 s (9 atoms, 160 k-points, 7 steps) and 42 s (18 atoms, 72 k-points, 5 steps) on 16 vCPUs (AMD EPYC).", "r²SCAN single point (18 atoms, 80 k-points, spin-polarised, light settings): 40 s on 16 vCPUs (AMD EPYC).", "r²SCAN single point with band energies (18 atoms, 180 k-points, bands at 117 k-points, spin-polarised): 1.7 min on 16 vCPUs (AMD EPYC).", "Together these used 3.6 vCPU-hours."]}}